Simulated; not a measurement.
{"formula": "Cu2ZnGeSe4", "space_group": "I-42m", "property": "pair of antisites", "of": {"defect": "Cu and Zn on each other's sites", "charge": 0}, "method": {"name": "r²SCAN supercell, relaxed in a fixed cell", "program": "dft", "known_error": "It wasn't checked against measurement; in seven tests a larger cell changed it by up to 0.34 eV, and may change it by more where the two atoms aren't neighbours or leave their sites."}, "notes": ["Two nearby atoms of unlike elements, from among Cu, Ge and Zn, were exchanged in a supercell of 48 atoms that repeats every 10.4 Å, and all atoms were relaxed in the fixed cell.", "Only the neutral defect was calculated, though in a crystal with a gap a charged one may cost less.", "The remaining notes are on the crystal's structure and ground state.", "Another structure of this formula, one from our own calculations in space group I-4, lies 5 meV per atom below the crystal.", "r²SCAN puts Cu's and Ag's filled d levels too high, so such a compound's gap is typically 0.6 to 1.1 eV too narrow, and can close."], "values": {"energy_to_exchange_two_nearby_atoms_eV": 0.11}, "structure": {"cell": {"a": 5.58, "c": 11.187}, "sites": [["Cu", "4d", 0, 0.5, 0.25], ["Zn", "2a", 0, 0, 0], ["Ge", "2b", 0, 0, 0.5], ["Se", "8i", 0.2451, 0.2451, 0.3709]], "relaxed_in": "r²SCAN", "starting_structure": "a calculated one from the Materials Project"}, "ground_state": {"method": "r²SCAN", "program": "dft", "energy_above_hull_meV_per_atom": 8, "magnetic_order": "none"}, "notes_on_the_results": {"notes": ["The cheapest pair is Cu–Zn (3.95 Å), whose exchange takes 0.11 eV.", "The mean distance to the atoms that were nearest to each site goes from 2.39 to 2.45 Å with Zn on Cu's site (4 Se) and from 2.48 to 2.42 Å with Cu on Zn's site (4 Se).", "The crystal's gap in r²SCAN is 0.09 eV, and the swap leaves no level deep in it, and no free electrons or holes.", "A learned potential (PET-OMat) gave DFT its first guesses, and found no other low minimum by pushing the atoms around this pair, leaving aside any in which it goes back. Also relaxed: Ge–Zn (3.95 Å), 0.81 eV higher. A further pair was relaxed only with that potential, which puts Cu–Ge (3.95 Å) higher, though it can misrank them."]}, "run_times": {"this_property": ["The learned potential PET-OMat, relaxations of a supercell with an antisite pair (48 atoms, 3 defect positions): 29 s on 16 vCPUs (AMD EPYC).", "r²SCAN relaxation in a fixed cell, 3 runs (48 atoms, 3×3×3 k-mesh): from 2.0 min (4 steps) to 3.4 min (5 steps) on 16 vCPUs, summing to 7.5 min.", "r²SCAN single point, 6 runs: from 45 s (8 atoms, 900 k-points) to 5.4 min (48 atoms, 150 k-points) on 16 vCPUs (AMD EPYC), summing to 18 min.", "r²SCAN single point (8 atoms, 162 k-points): 30 s on 4 vCPUs (AMD EPYC).", "Together these used 6.9 vCPU-hours.", "Its runs, timed or not, include those on the perfect crystal."]}}